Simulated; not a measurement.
{"formula": "Ba4ScU3O12", "space_group": "C2/m", "property": "relaxed structure and formation energy", "method": {"name": "r²SCAN+U (U = 1 eV on uranium)", "program": "dft", "known_error": "On oxides and halides of Ce and uranium in our tests, it missed measured formation enthalpies by 0.04 eV per atom on average. Its competing phases and elements may have used any of our builds. Put on one zero, their energies agreed within 0.13 meV per atom in nine of ten, but about one magnetic run in fifty ended in another state."}, "notes": ["A learned potential took the relaxation's first steps, and DFT finished it. No distortion of lower symmetry was looked for, except any that an order of spins or orbitals brings, so the crystal may be unstable against one.", "The values with spin–orbit coupling rest on a further run, with no atom moved and the spins started along c. All the others leave it out.", "The hull is built from a list of measured and predicted phases of these elements, in the same method. Most of those were relaxed by a learned potential and then loosely by DFT, which in a few left the potential's cell as it was.", "The energies of the metals with a U, and of O₂, F₂ and Cl₂, each have a shift that is fitted to measured formation enthalpies.", "A label such as Ba1 counts that element's sites, in the structure's order.", "Our list of phases has no other structure of this formula, so none was compared.", "The moments on uranium are the spins alone, without the orbital moment, which opposes the spin and is usually as large or larger. The real moments on uranium, and their order, may be quite different, or they may vanish.", "Uranium has no stable isotope, so this crystal is radioactive.", "The formation energy isn't corrected for spin–orbit coupling.", "In our tests on UO₂, CeO₂ and CeF₃, the gap in r²SCAN+U was about 1 to 3 eV too narrow (against the measured gaps in Chen and Kaltsoyannis, J. Phys. Chem. C 126, 11426, 2022; Lukens et al., Chemical Science, 2023; and Itoh et al., Journal of Luminescence, 2009).", "With spin–orbit coupling a gap in r²SCAN+U is usually too narrow, so it needn't be nearer the real one than the gap without.", "r²SCAN+U can choose the wrong magnetic order, or give one to a crystal that really has none.", "With a U, an order of the f orbitals can distort a crystal far more than it really does."], "caution": "Some of these results are doubtful; see the notes after them.", "structure": {"cell": {"a": 12.382, "b": 12.275, "c": 8.654, "beta": 90.15}, "sites": [["Ba", "4i", 0.2479, 0, 0.2459], ["Ba", "4i", 0.2518, 0, 0.7495], ["Ba", "8j", 0.004, 0.25, 0.2484], ["Sc", "2a", 0, 0, 0], ["Sc", "2d", 0, 0.5, 0.5], ["U", "2b", 0, 0.5, 0], ["U", "2c", 0, 0, 0.5], ["U", "4e", 0.25, 0.25, 0], ["U", "4f", 0.25, 0.25, 0.5], ["O", "4i", 0.0315, 0, 0.7493], ["O", "4i", 0.4673, 0, 0.2572], ["O", "8j", 0.123, 0.1234, 0.034], ["O", "8j", 0.1258, 0.374, 0.4664], ["O", "8j", 0.1275, 0.3753, 0.0416], ["O", "8j", 0.1294, 0.1271, 0.4546], ["O", "8j", 0.2116, 0.2461, 0.74]], "relaxed_in": "r²SCAN+U (U = 1 eV on uranium)", "before_relaxation": {"source": "a calculated one from the Alexandria database", "space_group": "Im-3m", "cell": {"a": 8.761}, "sites": [["Ba", "8c", 0.25, 0.25, 0.25], ["Sc", "2a", 0, 0, 0], ["U", "6b", 0, 0.5, 0.5], ["O", "12d", 0.25, 0, 0.5], ["O", "12e", 0.2486, 0, 0]]}}, "values": {"formation_energy_eV_per_atom": -3.5, "energy_above_hull_meV_per_atom": 26, "band_gap_eV": 0.95, "density_g_per_cm3": 7.58, "volume_Å3_per_atom": 16.44, "magnetic_order": "ferromagnetic", "kind_of_order_is_decided_in_this_method": true, "net_moment_μB_per_formula_unit": 5.0, "band_gap_with_spin_orbit_eV": 0.69, "dimensions_of_bonding": 3, "is_polar": false, "nearest_neighbours_Å": {"U–O": 2.13, "Sc–O": 2.14, "Ba–O": 2.67}, "neighbours": {"Ba1, Ba2 and Ba3": "11 O at 2.67 to 3.41 Å [1 more O at 3.46 to 3.52 Å]", "Sc1 and Sc2": "6 O at 2.14 to 2.21 Å [ScO₆ octahedron]", "U1, U2 and U3": "6 O at 2.19 to 2.30 Å [UO₆ octahedron, angles 87 to 93°]", "U4": "6 O (2 at 2.13, 2 at 2.16 and 2 at 2.18 Å) [UO₆ octahedron]", "O1 and O2": "1 U at 2.19 to 2.26 Å, 1 Sc at 2.14 to 2.21 Å and 3 Ba (1 at 2.72 to 2.73 and 2 at 3.10 Å)", "O3 and O4": "1 Sc at 2.17 to 2.21 Å, 1 U at 2.18 to 2.23 Å and 4 Ba (2 at 2.83 to 2.86 and 2 at 3.29 to 3.32 Å)", "O5 and O6": "2 U at 2.16 to 2.27 Å (160 to 161° apart) and 4 Ba (2 at 2.80 to 2.81 and 2 at 3.31 to 3.41 Å)", "O7": "2 U at 2.13 and 2.30 Å (155° apart) and 3 Ba (1 at 2.67, 1 at 3.06 and 1 at 3.16 Å)"}, "shortest_distances_of_other_pairs_Å": {"Ba–Sc": 3.73, "Ba–U": 3.73}, "lowest_mixture_of_other_formulas": [{"formula": "BaUO3", "space_group": "Pnma", "share_of_atoms": 0.5, "formation_energy_eV_per_atom": -3.439, "structure_is_from": "the Materials Project"}, {"formula": "Ba2ScUO6", "space_group": "Fm-3m", "share_of_atoms": 0.5, "formation_energy_eV_per_atom": -3.612, "structure_is_from": "the Materials Project"}], "energy_above_that_mixture_meV_per_atom": 26}, "notes_on_the_results": {"notes": ["The crystal's relaxation began in space group Im-3m with 20 atoms in the primitive cell, and didn't keep that symmetry.", "Through their 11 O, Ba1 and Ba2 each share faces with 4 Ba, 1 Sc and 5 U, edges with 2 Ba, 1 Sc and 1 U, and corners with 10 Ba. Through its 11 O, Ba3 shares faces with 4 Ba, 2 Sc and 4 U, edges with 2 Ba and 2 U, and corners with 10 Ba. Through its 6 O, each Sc shares faces with 6 Ba, edges with 2 Ba, and corners with 6 U. Through its 6 O, each U shares faces with 6 Ba, edges with 2 Ba, and corners with 2 Sc and 4 U (U–O–U 155 to 161°).", "The formation energy is relative to bcc Ba, hcp Sc (ferromagnetic in r²SCAN, unlike the real metal; the moments lower that metal by about 40 meV per Sc atom), uranium's fitted energy and O₂'s fitted energy.", "Occupations of the f shells' natural orbitals, out of 1 for each spin, with U = 1 eV on uranium: U3, majority 0.99, 0.97, 0.16, 0.15, 0.08, 0.06, 0.04 and minority 0.12, 0.11, 0.09, 0.05, 0.04 × 2, 0.00; U4, majority 1.00, 0.26, 0.23, 0.22, 0.10, 0.09, 0.08 and minority 0.18, 0.17, 0.16, 0.08 × 2, 0.07, 0.00; U2, majority 0.98, 0.97, 0.18, 0.12, 0.10, 0.05, 0.04 and minority 0.12, 0.10, 0.09, 0.05 × 2, 0.03, 0.00; U1, majority 0.99, 0.98, 0.15, 0.14, 0.09, 0.05 × 2 and minority 0.11 × 2, 0.10, 0.05, 0.04 × 2, 0.00. These 5f orbitals are found without spin–orbit coupling, which would mix them, so the real states are combinations of them.", "The electrons with a U may settle in several states, and this is the lowest that a search found in this cell. The orbitals with a U have less symmetry than the starting structure, and the atoms were free to follow.", "Whether the band gap is direct is left open, since the calculated cell is nearly 4 copies of a smaller one, whose bands it folds together.", "Its band edges weren't searched for again with spin–orbit coupling, so its gap with that may be too wide."]}, "run_times": {"relaxation_and_ground_state": ["The learned potential PET-OMat, first guess at the structure, which DFT may not use (20 atoms): 6 s on 4 vCPUs (AMD EPYC).", "r²SCAN+U single point, 4 runs (20 atoms): from 31 s to 5.1 min (both of those: 3×3×3 k-mesh, spin-polarised) on 4 vCPUs (Intel Xeon), summing to 7.8 min.", "r²SCAN+U single point, 41 runs: from 25 s (20 atoms, 128 k-points, spin-polarised, light settings) to 15 min (40 atoms, 48 k-points, spin-polarised, light settings) on 16 vCPUs, summing to 3.0 h.", "r²SCAN+U single point, 2 runs (spin-polarised): 19 min (40 atoms, 48 k-points, light settings) and 71 min (80 atoms, 3×3×3 k-mesh) on 32 vCPUs (Intel Xeon).", "r²SCAN+U search for the lowest filling of the orbitals, 3 runs (spin-polarised, light settings): from 1.9 min (20 atoms, 2×2×2 k-mesh) to 4.2 min (20 atoms, 8 k-points) on 4 vCPUs (Intel Xeon), summing to 9.2 min.", "r²SCAN+U relaxation, 19 runs (spin-polarised): from 86 s (20 atoms, 5×5×5 k-mesh, 6 steps) to 82 min (40 atoms, 30 k-points, 22 steps) on 16 vCPUs, summing to 5.3 h.", "r²SCAN+U relaxation, with its SCF unconverged, 3 runs (spin-polarised): from 12 min (20 atoms, 60 k-points, 7 steps) to 33 min (40 atoms, 32 k-points, 23 steps) on 16 vCPUs, summing to 57 min.", "r²SCAN+U relaxation, unfinished (80 atoms, 16 k-points, spin-polarised): 5.0 h on 32 vCPUs (Intel Xeon).", "r²SCAN+U single point, with its SCF unconverged (80 atoms, 3×3×3 k-mesh, spin-polarised): 12 min on 16 vCPUs (AMD EPYC).", "r²SCAN+U relaxation, unconverged, 2 runs (spin-polarised, 30 steps): 94 min (20 atoms, 60 k-points) and 2.7 h (40 atoms, 32 k-points) on 32 vCPUs (Intel Xeon).", "r²SCAN+U relaxation, unconverged (40 atoms, 54 k-points, spin-polarised, 30 steps): 2.8 h on 16 vCPUs (Intel Xeon).", "r²SCAN+U single point with band energies, 3 runs (40 atoms, spin-polarised): from 4.0 min (16 k-points, bands at 13 k-points) to 15 min (54 k-points, bands at 40 k-points) on 16 vCPUs (Intel Xeon), summing to 32 min.", "r²SCAN+U+SOC single point with band energies (40 atoms, 16 k-points, bands at 13 k-points): 40 min on 16 vCPUs (Intel Xeon).", "Together these used 561 vCPU-hours."]}}